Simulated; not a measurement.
{"formula": "Au4BiSb", "space_group": "Amm2", "property": "electric field gradients and quadrupole couplings", "method": {"name": "r²SCAN", "program": "dft", "known_error": "These runs use's own PAW data, which differ from the ground state's."}, "notes": ["Spin–orbit coupling is left out, which can move the gradients at and beside Au, Bi and Sb. In our tests it moved some heavy elements' by next to nothing, and Bi's in Bi₂Se₃ by over half."], "caution": "Some of these results are doubtful; see the notes after them.", "structure": {"cell": {"a": 6.862, "b": 7.24, "c": 5.572}, "sites": [["Au", "8f", 0.2672, 0.1958, 0], ["Bi", "2a", 0, 0, 0.3305], ["Sb", "2b", 0.5, 0, 0.662]], "relaxed_in": "r²SCAN", "starting_structure": "a calculated one from the Alexandria database"}, "values": {"sites": {"Au": {"Vzz_1e21_V_per_m2": 11.9, "asymmetry": 0.35, "isotope": "197Au", "quadrupole_coupling_size_MHz": 157, "highest_NQR_line_MHz": 80.1}, "Bi": {"Vzz_1e21_V_per_m2": -11.8, "asymmetry": 0.21, "Vzz_axis": "along c", "isotope": "209Bi", "quadrupole_coupling_size_MHz": 121, "highest_NQR_line_MHz": 20.0}, "Sb": {"Vzz_1e21_V_per_m2": 5.74, "asymmetry": 0.58, "isotope": "121Sb", "quadrupole_coupling_size_MHz": 75.3, "highest_NQR_line_MHz": 21.4}}}, "ground_state": {"method": "r²SCAN", "program": "dft", "energy_above_hull_meV_per_atom": 92, "magnetic_order": "none"}, "notes_on_the_results": {"notes": ["The gradients are for atoms at rest. Vzz is the tensor's principal value of largest size. A coupling is the size of eQVzz/h, for the isotope's tabulated quadrupole moment Q (Stone, IAEA, INDC(NDS)-0833, 2021, and for Bi arXiv:2503.19488).", "By Löwdin's projections in the DFT code, Bi's p orbital along the axis of Vzz holds 1.12 electrons, and the two across it 1.10 each on average. These counts move charge from anions to cations, so they compare only between sites with like neighbours, and to about 0.03 electron. In our tests an imbalance of under 0.2 electron followed the gradient poorly.", "The gradient at Au is less sure than the known error says. Those of linear gold(I) were 11 to 38% too small, and those of square-planar gold(III) up to 1.9 mm/s off, most of all where the measured one is near zero.", "At Au and Sb, a coarser mesh of k-points may change the gradient by up to a quarter, or by 0.04 × 10²¹ V/m² where it is small."]}, "run_times": {"this_property": ["r²SCAN single point with electric field gradients (6 atoms, 3,024 k-points): 99 s on 4 vCPUs (Intel Xeon).", "r²SCAN single point with electric field gradients on a coarser k-mesh as a check (6 atoms, 1,344 k-points): 54 s on 4 vCPUs (Intel Xeon).", "r²SCAN single point (6 atoms, 648 k-points): 64 s on 4 vCPUs (Intel Xeon).", "Together these used 14 vCPU-minutes."]}}